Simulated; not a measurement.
{"series": "SiHOH*, on the clean faces of conductors", "what_changes": "the face", "about": "These values are gathered from the members' own records, and the series may have further members that aren't given here. A pair of members is compared in the methods that have both. The methods disagree on it if two put it in opposite orders, each by more than any stated margin, and it's otherwise too close to tell if one is within that margin. Signs are counted likewise. A percentage is null where the mean size is within the margin. Agreement between methods doesn't show that they're right.", "quantities": [{"quantity": "the energy of H2O(g) + SiH4(g) → SiHOH* + 2 H2(g), in eV", "methods_and_checks": ["Plane-wave PAW DFT. rev-vdW-DF2 made the structures and vibrations, from starts that learned potentials proposed, and r²SCAN+rVV10, optB88-vdW and RPBE are single points on those structures. optB88-vdW is close kin to rev-vdW-DF2, so their agreement shows little, and RPBE has no dispersion, so it binds large fragments too weakly. A star marks what is adsorbed. Each fragment is alone in its cell on a clean face, where a film that grows is crowded and rough. Energies are electronic, with no zero-point energy unless they say so. Against 9 binding energies of H, O and small molecules on Ru, Rh and Ir, derived from measurements, the mean absolute error was 0.33 eV (29% of the mean size) in rev-vdW-DF2, 0.49 (43%) in r²SCAN+rVV10, 0.33 (29%) in optB88-vdW and 0.29 (25%) in RPBE. In rev-vdW-DF2, all of them were too strong. RPBE's error is mostly that of NH₃ and two alkanes, which it binds too weakly or not at all. In rev-vdW-DF2, 7 differences between them of over 0.2 eV (0.61 on average) were 25% off, and 100% had the right sign. So rev-vdW-DF2 missed our pass mark (0.2 eV and 25%, with differences under 50% off and 85% right in sign). Trends between faces are barely tested. No measured case had a halogen, a precursor or a large ligand, or was on Mo or a compound."], "members": [{"member": "CsCl-type RuSi(110)", "rev-vdW-DF2": -1.71, "r²SCAN+rVV10": -1.87, "optB88-vdW": -1.56, "RPBE": -1.06}, {"member": "Mo(110)", "rev-vdW-DF2": -2.6, "r²SCAN+rVV10": -2.83, "optB88-vdW": -2.51, "RPBE": -2.03}, {"member": "Mo(111)", "rev-vdW-DF2": -3.02, "r²SCAN+rVV10": -3.34, "optB88-vdW": -2.87, "RPBE": -2.29}, {"member": "Mo(321)", "note": "In DFT 1 of its 5 starts didn't stay whole, and the lowest of those became SiOH* + H*, so this minimum may be a high and short-lived one, whose energy is no guide to how strongly the face binds it.", "rev-vdW-DF2": -2.92, "r²SCAN+rVV10": -3.19, "optB88-vdW": -2.78, "RPBE": -2.28}, {"member": "Mo₃Si(110)", "note": "In DFT 1 of its 4 starts didn't stay whole, and the lowest of those became SiOH* + H*, so this minimum may be a high and short-lived one, whose energy is no guide to how strongly the face binds it.", "rev-vdW-DF2": -1.74, "r²SCAN+rVV10": -1.85, "optB88-vdW": -1.65, "RPBE": -1.19}, {"member": "Mo₅Si₃(110)", "rev-vdW-DF2": -1.62, "r²SCAN+rVV10": -1.66, "optB88-vdW": -1.62, "RPBE": -1.01}, {"member": "W(110)", "rev-vdW-DF2": -2.76, "r²SCAN+rVV10": -3.12, "optB88-vdW": -2.64, "RPBE": -2.22}, {"member": "hexagonal MoSi₂(10-11)", "rev-vdW-DF2": -1.82, "r²SCAN+rVV10": -1.93, "optB88-vdW": -1.69, "RPBE": -1.06}, {"member": "tetragonal MoSi₂(110)", "rev-vdW-DF2": -1.76, "r²SCAN+rVV10": -1.87, "optB88-vdW": -1.67, "RPBE": -1.13}, {"member": "tetragonal MoSi₂(112)", "rev-vdW-DF2": -1.34, "r²SCAN+rVV10": -1.44, "optB88-vdW": -1.32, "RPBE": -0.75}, {"member": "tetragonal WSi₂(112)", "rev-vdW-DF2": -1.41, "r²SCAN+rVV10": -1.55, "optB88-vdW": -1.38, "RPBE": -0.81}], "agreement": {"margin": 0.05, "all methods but RPBE": {"on_each_member's_sign": {"agree": 11, "disagree": 0}, "on_each_pair's_order": {"agree": 47, "disagree": 1, "too_close_to_tell": 7}}, "all methods": {"on_each_member's_sign": {"agree": 11, "disagree": 0}, "on_each_pair's_order": {"agree": 44, "disagree": 3, "too_close_to_tell": 8}}, "r²SCAN+rVV10 against rev-vdW-DF2": {"on_each_member's_sign": {"agree": 11, "disagree": 0}, "on_each_pair's_order": {"agree": 52, "disagree": 0, "too_close_to_tell": 3}, "mean_difference": -0.177, "mean_absolute_difference_as_percent_of_the_mean_size": 8.6, "mean_absolute_difference_in_changes_between_members_as_percent_of_their_mean_size": 16.5}, "optB88-vdW against rev-vdW-DF2": {"on_each_member's_sign": {"agree": 11, "disagree": 0}, "on_each_pair's_order": {"agree": 47, "disagree": 1, "too_close_to_tell": 7}, "mean_difference": 0.0918, "mean_absolute_difference_as_percent_of_the_mean_size": 4.4, "mean_absolute_difference_in_changes_between_members_as_percent_of_their_mean_size": 8.7}, "RPBE against rev-vdW-DF2": {"on_each_member's_sign": {"agree": 11, "disagree": 0}, "on_each_pair's_order": {"agree": 46, "disagree": 2, "too_close_to_tell": 7}, "mean_difference": 0.625, "mean_absolute_difference_as_percent_of_the_mean_size": 30.3, "mean_absolute_difference_in_changes_between_members_as_percent_of_their_mean_size": 11.1}}}]}